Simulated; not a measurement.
{"formula": "RbNa2Fe3(P2O7)2Cl", "space_group": "C2/c", "property": "electronic permittivity and Born charges", "method": {"name": "HSE06 perturbation theory, with the ions held, on the structure from r²SCAN+U (U = 2.5 eV on Fe), in its magnetic order and averaged over that order's domains", "program": "dft", "known_error": "In our tests of HSE06 on 15 magnetic insulators, beside four in which it gave no value or didn't finish, the electronic permittivity was typically 6% from the measured one, and no crystal's mean error was much over 10%, except in two compounds of Eu, whose values were 20 and 51% too high."}, "notes": ["The indices and the reflectance, at normal incidence, hold well below the gap and above the vibrations, and the polarisability is by Clausius and Mossotti's relation. A single permittivity is a mean over directions, and the single index and the reflectance follow from the mean electronic permittivity. The principal indices are listed lowest first, and the birefringence is their spread.", "Tensors have x along a and y in the plane of a and b, and a Born tensor is that of the atom at its site's listed position, with a row for each direction of the field. An element's sites are numbered in the structure's order.", "The structure's stability wasn't tested in HSE06.", "The remaining notes are on the crystal's structure and ground state.", "In our tests on oxides, the gap in r²SCAN with a U missed measured ones by 0.5 eV on average, and was about as often too wide as too narrow.", "r²SCAN+U can choose the wrong magnetic order, or give one to a crystal that really has none."], "values": {"electronic_permittivity": 2.74, "refractive_index": 1.66, "principal_refractive_indices": [1.642, 1.655, 1.668], "birefringence": 0.027, "reflectance_below_the_gap": 0.061, "electronic_polarisability_Å3_per_formula_unit": 28.5, "electronic_permittivity_tensor": [[2.74, 0, -0.01], [0, 2.78, 0], [-0.01, 0, 2.7]], "born_charges_e": [{"site": "Rb", "mean": 1.28, "tensor": [[1.12, 0, -0.08], [-0.02, 1.35, -0.02], [-0.04, 0, 1.36]]}, {"site": "Na", "mean": 1.14, "tensor": [[1.2, -0.02, 0.03], [0.03, 1.13, 0.02], [-0.01, -0.01, 1.09]]}, {"site": "Fe1", "mean": 2.36, "tensor": [[2.67, 0, -0.43], [0, 2.33, 0], [0.06, 0, 2.08]]}, {"site": "Fe2", "mean": 2.46, "tensor": [[2.4, 0.04, 0.05], [0, 2.61, -0.37], [-0.09, -0.02, 2.37]]}, {"site": "P1", "mean": 3.57, "tensor": [[3.58, 0.09, -0.61], [0.05, 3.46, 0.19], [-0.29, -0.14, 3.66]]}, {"site": "P2", "mean": 3.63, "tensor": [[3.56, -0.09, 0.19], [-0.04, 3.4, -0.28], [-0.44, 0.36, 3.93]]}, {"site": "O1", "mean": -1.7, "tensor": [[-2.53, -0.03, 0.25], [0.01, -1.25, 0.01], [0.27, 0.06, -1.3]]}, {"site": "O2", "mean": -1.91, "tensor": [[-2.27, -0.09, 1.17], [-0.09, -1.05, -0.03], [1.17, 0, -2.41]]}, {"site": "O3", "mean": -1.74, "tensor": [[-1.28, 0.1, -0.2], [0.11, -1.68, -0.59], [-0.19, -0.54, -2.27]]}, {"site": "O4", "mean": -1.69, "tensor": [[-1.33, 0.08, 0.11], [0.11, -2.2, 0.5], [0.09, 0.49, -1.53]]}, {"site": "O5", "mean": -1.69, "tensor": [[-1.17, 0.24, 0.1], [0.18, -2.29, -0.38], [0.21, -0.55, -1.59]]}, {"site": "O6", "mean": -1.64, "tensor": [[-1.33, 0.07, 0.02], [0.13, -2.0, 0.64], [-0.04, 0.57, -1.58]]}, {"site": "O7", "mean": -1.68, "tensor": [[-2.08, 0.23, -0.81], [0.12, -1.24, 0.17], [-0.57, 0.26, -1.72]]}, {"site": "Cl", "mean": -1.15, "tensor": [[-1.26, 0, -0.1], [0, -1.45, 0], [-0.22, 0, -0.74]]}]}, "structure": {"cell": {"a": 20.886, "b": 5.194, "c": 13.706, "beta": 119.04}, "sites": [["Rb", "4a", 0, 0, 0], ["Na", "8f", 0.2205, 0.0362, 0.1521], ["Fe", "4e", 0, 0.5579, 0.25], ["Fe", "8f", 0.1533, 0.0087, 0.8417], ["P", "8f", 0.118, 0.4859, 0.6721], ["P", "8f", 0.1585, 0.4766, 0.4925], ["O", "8f", 0.0392, 0.5008, 0.6477], ["O", "8f", 0.1072, 0.4666, 0.0487], ["O", "8f", 0.1194, 0.3728, 0.8837], ["O", "8f", 0.1511, 0.2179, 0.7081], ["O", "8f", 0.1571, 0.1861, 0.4746], ["O", "8f", 0.1684, 0.3034, 0.247], ["O", "8f", 0.2329, 0.4194, 0.0747], ["Cl", "4e", 0, 0.0363, 0.25]], "relaxed_in": "r²SCAN+U (U = 2.5 eV on Fe)", "starting_structure": "a measured one from the Crystallography Open Database"}, "ground_state": {"method": "r²SCAN+U", "program": "dft", "energy_above_hull_meV_per_atom": 0, "magnetic_order": "antiferromagnetic"}, "run_times": {"this_property": ["HSE06 single point (100 atoms, 4 k-points, spin-polarised): 2.5 h on 32 vCPUs (Intel Xeon).", "HSE06 DFPT permittivity and Born charges with their ground state (100 atoms, 4 k-points, further k-points of its own for the field's response, spin-polarised): 1.8 h on 32 vCPUs (Intel Xeon).", "Together these used 139 vCPU-hours."]}}